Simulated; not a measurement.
{"formula": "FeAl3", "space_group": "P4_2/mnm", "property": "dielectric response", "method": {"name": "r²SCAN perturbation theory, at 0 K", "program": "dft", "known_error": "In our tests against measurements, in r²SCAN, electronic permittivities over 5, in transition metals' compounds, were typically 16% too high (12 crystals), and static ones over 40 were from 6 to 130% too high, the largest worst (8, mostly measured at room temperature)."}, "notes": ["The indices and the reflectance, at normal incidence, hold well below the gap and above the vibrations, and the polarisability is by Clausius and Mossotti's relation. A single permittivity is a mean over directions, and the single index and the reflectance follow from the mean electronic permittivity. The principal indices are listed lowest first, and the birefringence is their spread.", "Tensors have x along a and y in the plane of a and b, and a Born tensor is that of the atom at its site's listed position, with a row for each direction of the field. An element's sites are numbered in the structure's order.", "The listed frequencies are harmonic, at Γ and transverse, with each degenerate set given once. Stability away from Γ wasn't calculated.", "The remaining notes are on the crystal's structure and ground state.", "r²SCAN puts the magnetic metals Cr, Fe and Co too low in energy beside many of their compounds, so one that has been made can seem unstable, most of all where that element is among its competing phases.", "In an intermetallic compound, boride, carbide or silicide of a transition metal, the gap in r²SCAN can be too wide as well as too narrow."], "caution": "Some of these results are doubtful; see the notes after them.", "values": {"static_permittivity": 40.3, "electronic_permittivity": 21.2, "ionic_permittivity": 19.1, "refractive_index": 4.61, "principal_refractive_indices": [4.553, 4.553, 4.716], "birefringence": 0.163, "reflectance_below_the_gap": 0.414, "electronic_polarisability_Å3_per_formula_unit": 12.7, "static_permittivity_tensor": [[34.1, 0, 0], [0, 34.1, 0], [0, 0, 52.8]], "electronic_permittivity_tensor": [[20.7, 0, 0], [0, 20.7, 0], [0, 0, 22.2]], "born_charges_e": [{"site": "Fe", "mean": -6.97, "tensor": [[-6.87, -1.56, 0], [-1.56, -6.87, 0], [0, 0, -7.16]]}, {"site": "Al1", "mean": 3.02, "tensor": [[2.49, -0.53, 0], [-0.38, 3.1, 0], [0, 0, 3.46]]}, {"site": "Al2", "mean": 1.98, "tensor": [[2.04, -0.11, 0.76], [-0.11, 2.04, 0.76], [0.48, 0.48, 1.85]]}], "infrared_active_frequencies_cm-1": [120, 160, 205, 269, 282, 290, 323, 386, 421, 424, 446], "permittivity_that_each_adds": [1.87, 8.82, 0.0, 0.16, 0.26, 4.2, 0.47, 0.65, 0.8, 1.1, 0.76], "other_optical_frequencies_cm-1": [109, 155, 174, 201, 222, 235, 246, 260, 261, 278, 280, 291, 291, 293, 299, 311, 341, 356, 373, 387, 412, 438], "highest_polar_longitudinal_frequency_cm-1": 472}, "structure": {"cell": {"a": 6.239, "c": 6.266}, "sites": [["Fe", "4f", 0.1545, 0.1545, 0], ["Al", "4c", 0, 0.5, 0], ["Al", "8j", 0.344, 0.344, 0.2628]], "relaxed_in": "r²SCAN", "starting_structure": "a calculated one from the Alexandria database"}, "ground_state": {"method": "r²SCAN", "program": "dft", "energy_above_hull_meV_per_atom": 19, "magnetic_order": "none"}, "notes_on_the_results": {"notes": ["The k-mesh may be coarse for the vibrations. It wasn't refined further, since a small error in their forces would change the static permittivity by under 4%.", "The least direct gap is only 0.88 eV in r²SCAN, whose gaps are usually too narrow, so the electronic permittivity and the figures that follow from it may be too large. In our tests r²SCAN's ε∞ was 7% above measurement in GaAs, but 29% in Cu₂O, whose band edge has d states.", "Of the 19.1 that the ions add to the mean permittivity, 8.82 comes from the vibration at 160 cm⁻¹ (kinetic energy 78% Al and 22% Fe), 4.20 from that at 290 cm⁻¹ (64% Al and 36% Fe) and 1.87 from that at 120 cm⁻¹ (99% Al). The polar vibrations' mean frequency, weighted by what each adds and taken over inverse squares, is 186 cm⁻¹.", "The lowest optical vibration's kinetic energy is 100% Al, and the highest one's 93% Al.", "With so narrow a gap the electronic permittivity can be far off.", "The structure's symmetry forbids piezoelectricity."]}, "run_times": {"this_property": ["r²SCAN DFPT Γ-point phonons, permittivity and Born charges with their ground state (16 atoms, 5×5×5 k-mesh, 6×6×6 k-mesh for the field's response in a reduced basis): 5.1 min on 16 vCPUs (AMD EPYC)."]}}